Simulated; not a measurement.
{"formula": "Pd2ZrGa", "space_group": "Pmmn", "property": "Bader charges", "method": {"name": "r²SCAN, with Bader's analysis of the density", "program": "our DFT code", "known_error": "In our tests on over 100 crystals, our DFT code's and VASP's mean charges of an element differed by 0.01 e in the median, and by about 0.3 e at most, in perchlorates, where our DFT code's match a calculation with all the electrons."}, "notes": ["A Bader charge is not an oxidation state: in a salt it's usually smaller, and in an alloy it also counts how the atoms share the space.", "Our own script averages the atoms' charges, and gives any maximum of the density on a bond between two like atoms of a non-metal or metalloid to those atoms.", "Electrons between the atoms, as in an electride, count as an atom's unless the density has a maximum there."], "structure": {"origin_choice": 2, "cell": {"a": 4.743, "b": 5.743, "c": 4.791}, "sites": [["Pd", "4e", 0.25, 0.5031, 0.1774], ["Zr", "2a", 0.25, 0.25, 0.672], ["Ga", "2b", 0.25, 0.75, 0.7005]], "relaxed_in": "r²SCAN", "starting_structure": "a calculated one from the Alexandria database"}, "values": {"mean_charges_e": {"Pd": -0.83, "Zr": 1.69, "Ga": -0.03}, "mean_basin_volumes_Å3": {"Pd": 18.5, "Zr": 13.1, "Ga": 15.1}}, "ground_state": {"method": "r²SCAN", "program": "our DFT code", "energy_above_hull_meV_per_atom": 37, "magnetic_order": "none"}, "notes_on_the_results": {"notes": ["The remaining notes are on the crystal's structure and ground state.", "Another structure of this formula, one from Alexandria in space group P6_3/mmc, lies 22 meV per atom below the crystal."]}, "run_times": {"this_property": ["Our DFT code, r²SCAN single point with Bader charges (8 atoms, 672 k-points): 94 s on 4 vCPUs (Intel Xeon)."]}}